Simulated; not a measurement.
{"material": "amorphous Si₈₆Ca₁₄ oxynitride with 59% N", "nominal_atomic_percent": {"Ca": 5.75, "N": 34.78, "O": 24.17, "Si": 35.3}, "how_its_cells_were_made": "The learned potential PET-MAD-S 1.6 cooled 6 melts of about 99 atoms (starting temperature 3700 to 4000 K) at 81 to 89 K/ps, with its pressure corrected to DFT's, to 45% of their starting temperature, and then to 300 K in a few ps. VASP, in r²SCAN+rVV10 without spin, then relaxed each glass's atoms and volume at 0 K. Springs kept the hot anions from pairing. So fast a quench leaves more disorder than a real glass has, and the composition may really crystallise or unmix.", "cell": "Number 2 of 6. One cell's values scatter about the glass's.", "atoms_in_the_cell": {"Ca": 5, "N": 34, "O": 24, "Si": 35}, "structure": {"method": "A learned potential's quench, last relaxed in r²SCAN+rVV10 by our DFT code.", "cubic_cell_side_angstrom": 10.653, "positions_angstrom": {"Ca": [[3.86, 4.18, 9.26], [2.45, 4.83, 2.31], [7.23, 1.53, 5.59], [3.76, 0.82, 7.88], [0.82, 6.16, 5.21]], "N": [[7.27, 1.32, 1.3], [8.38, 0.59, 3.74], [3.21, 2.59, 4.78], [1.21, 7.43, 9.04], [7.12, 7.79, 4.69], [4.67, 3.81, 7.07], [1.63, 0.65, 0.77], [2.68, 5.9, 0.2], [5.64, 5.32, 4.96], [6.6, 8.63, 7.5], [6.61, 9.53, 2.46], [0.41, 2.04, 4.16], [10.35, 9.7, 9.93], [4.73, 7.6, 6.05], [4.09, 7.15, 8.91], [1.84, 8.72, 2.39], [2.9, 5.37, 5.55], [8.37, 5.66, 4.6], [1.66, 0.43, 6.08], [6.53, 6.42, 2.38], [3.03, 9.25, 7.5], [10.06, 7.67, 4.07], [6.54, 6.13, 7.66], [1.92, 8.41, 4.89], [8.97, 7.85, 9.03], [3.69, 2.68, 1.83], [4.53, 0.51, 0.86], [4.87, 8.11, 0.81], [5.28, 5.4, 0.07], [6.43, 3.53, 1.86], [1.71, 3.11, 6.64], [0.29, 9.23, 7.17], [5.33, 1.26, 3.39], [0.22, 10.29, 3.38]], "O": [[3.68, 6.81, 3.53], [10.07, 3.39, 8.49], [0.5, 4.63, 3.49], [5.18, 9.93, 9.3], [0.67, 0.96, 8.53], [9.68, 0.74, 6.07], [9.31, 3.14, 2.23], [4.28, 9.28, 3.63], [7.45, 3.89, 6.55], [7.78, 10.22, 9.47], [3.18, 2.13, 9.73], [6.24, 0.77, 7.53], [5.97, 10.12, 5.21], [8.39, 3.67, 10.61], [0.17, 4.86, 10.53], [7.57, 8.06, 0.43], [8.97, 3.19, 4.73], [1.58, 4.91, 8.44], [8.98, 9.92, 1.24], [8.94, 7.28, 6.57], [2.95, 9.25, 10.17], [10.29, 2.0, 10.61], [2.66, 0.59, 3.21], [10.16, 4.76, 6.48]], "Si": [[0.59, 8.7, 3.69], [10.55, 8.5, 8.7], [7.95, 0.0, 2.22], [0.24, 0.28, 7.1], [1.55, 10.47, 2.29], [5.62, 1.79, 1.71], [6.83, 6.17, 4.07], [1.34, 5.87, 9.82], [3.69, 1.84, 3.35], [1.87, 9.35, 6.34], [8.7, 9.15, 10.39], [6.55, 10.18, 8.47], [0.38, 0.59, 10.15], [6.1, 8.59, 5.75], [4.18, 6.27, 5.06], [3.27, 3.82, 6.05], [0.58, 3.97, 7.54], [1.67, 1.96, 5.3], [3.15, 1.53, 0.58], [4.44, 9.64, 0.08], [8.73, 4.44, 5.68], [8.75, 7.32, 4.95], [7.89, 7.35, 7.82], [7.96, 2.88, 1.35], [10.19, 3.36, 3.57], [9.93, 0.7, 4.31], [5.57, 10.23, 3.59], [9.93, 3.51, 10.11], [6.02, 4.75, 6.64], [4.21, 6.7, 10.61], [5.25, 7.32, 7.69], [6.1, 5.09, 1.4], [6.44, 8.05, 1.57], [2.75, 8.3, 8.83], [3.02, 8.33, 3.54]]}}, "density": {"method": "The volume that VASP's r²SCAN+rVV10 gave after the learned potential's quench.", "known_error": "It was 4% from the measured density (root mean square) in 45 oxide glasses and dense films.", "g_per_cm3": 2.81}, "thermal_conductivity": {"method": "Calculated by the harmonic theory of Allen and Feldman, in r²SCAN+rVV10 without spin, by our plane-wave PAW DFT code. That relaxed the cell's atoms again at its volume, to 0.003 eV/Å, and found its force constants by perturbation theory, at 500 eV and Γ. They were interpolated to 4×4×4 wavevectors, with the long-ranged forces of the Born charges. A mode's diffusivity sums its couplings to the others by the heat flux, and we gave that sum's delta function a Gaussian's standard deviation of 1.7 meV, which is four spacings of the lower half of the modes. The modes have Bose–Einstein statistics, and the structure is frozen at every temperature. Anharmonicity, the long free paths of sound waves, any electrons' heat and a film's interfaces are left out.", "known_error": "It usually reads low, and it failed its check on films. For about 55 bulk oxide glasses at room temperature, it gave a median 0.8 of the measured value, and 0.65 to 1.1 for eight in ten. About a quarter of those were measured as diffusivities, which we multiplied by our own heat capacities. For 19 oxide and nitride films the median was 0.8 too, but that range was 0.5 to 1.6, and it predicted the changes between one laboratory's films no better than assuming none. In–Zn and In–Ga–Zn oxides read 0.45 to 0.75, and no oxide of Hf or Zr could be checked. Other temperatures are nearly unchecked, and the cold values can be much lower still, as Si₃N₄'s was at 100 K.", "at_300_k_w_per_m_k": 1.03, "along_x_y_and_z_at_300_k_w_per_m_k": [1.15, 0.95, 0.991], "by_temperature_w_per_m_k": {"100 K": 0.421, "150 K": 0.641, "200 K": 0.808, "250 K": 0.935, "300 K": 1.03, "400 K": 1.17, "500 K": 1.25, "600 K": 1.3}}, "dielectric_response": {"method": "Perturbation theory in r²SCAN+rVV10 by our DFT code, on a shifted 2×2×2 mesh, with the ions' part from the harmonic modes at Γ. One soft mode can dominate that part in a cell.", "known_error": "These weren't themselves checked against measurements. In 356 oxide cells both constants were a median 2% above those of a method in VASP, whose static constant erred by about 25% against measured oxides. That one was 1.6 to 1.8 times too high for five of nine films with much La or Zr, and only 0.4 to 0.6 of the four highest measured constants, those of Nb₂O₅, SrTa₂O₆, LaLuO₃ and a bismuth borate.", "electronic_dielectric_constant": 3.31, "static_dielectric_constant": 7.63, "mean_born_charges_e": {"Ca": 2.44, "N": -2.26, "O": -1.91, "Si": 3.15}}, "run_times": ["r²SCAN+rVV10 relaxation, perturbation theory with a field and Allen–Feldman sums in our DFT code (98 atoms): 412 s on 16 vCPUs (AMD EPYC)."]}